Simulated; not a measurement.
{"formula": "SrPtIrO6", "space_group": "P312", "property": "electronic permittivity and Born charges", "method": {"name": "HSE06 perturbation theory, with the ions held, on the structure from r²SCAN, in its magnetic order", "program": "dft", "known_error": "In our tests of HSE06 on 15 magnetic insulators, beside four in which it gave no value or didn't finish, the electronic permittivity was typically 6% from the measured one, and no crystal's mean error was much over 10%, except in two compounds of Eu, whose values were 20 and 51% too high, but no tested crystal had a moment on a 4d or 5d metal."}, "notes": ["The indices and the reflectance, at normal incidence, hold well below the gap and above the vibrations, and the polarisability is by Clausius and Mossotti's relation. A single permittivity is a mean over directions, and the single index and the reflectance follow from the mean electronic permittivity. The principal indices are listed lowest first, and the birefringence is their spread.", "Tensors have x along a and y in the plane of a and b, and a Born tensor is that of the atom at its site's listed position, with a row for each direction of the field.", "The structure's stability wasn't tested in HSE06.", "The values leave out spin–orbit coupling.", "The remaining notes are on the crystal's structure and ground state.", "The magnetic orders were compared without spin–orbit coupling, which is strong on Ir, and can change which is lowest.", "r²SCAN can choose the wrong magnetic order, or give one to a crystal that really has none."], "caution": "Some of these results are doubtful; see the notes after them.", "structure": {"cell": {"a": 5.242, "c": 5.329}, "sites": [["Sr", "1a", 0, 0, 0], ["Pt", "1d", "1/3", "2/3", 0.5], ["Ir", "1f", "2/3", "1/3", 0.5], ["O", "6l", 0.3734, 0.0083, 0.6988]], "relaxed_in": "r²SCAN", "starting_structure": "a calculated one from the Alexandria database"}, "values": {"electronic_permittivity": 7.0, "refractive_index": 2.65, "principal_refractive_indices": [1.942, 2.934, 2.934], "birefringence": 0.993, "reflectance_below_the_gap": 0.204, "electronic_polarisability_Å3_per_formula_unit": 20.2, "electronic_permittivity_tensor": [[8.61, 0, 0], [0, 8.61, 0], [0, 0, 3.77]], "born_charges_e": [{"site": "Sr", "mean": 2.9, "tensor": [[2.34, 0, 0], [0, 2.34, 0], [0, 0, 4.01]]}, {"site": "Pt", "mean": 3.71, "tensor": [[4.91, 0, 0], [0, 4.91, 0], [0, 0, 1.31]]}, {"site": "Ir", "mean": 5.86, "tensor": [[6.99, 0, 0], [0, 6.99, 0], [0, 0, 3.58]]}, {"site": "O", "mean": -2.08, "tensor": [[-1.06, 1.22, 0.26], [-0.59, -3.69, 1.23], [0.59, 0.35, -1.48]]}]}, "ground_state": {"method": "r²SCAN", "program": "dft", "energy_above_hull_meV_per_atom": 0, "magnetic_order": "antiferromagnetic"}, "notes_on_the_results": {"notes": ["Where the gap without exact exchange is narrow or closed, as it is here, HSE06's electronic permittivity can be far off.", "The remaining notes are on the crystal's structure and ground state.", "Without a U, the gap in r²SCAN of a compound with moments on an open d shell can be several times too narrow."]}, "run_times": {"this_property": ["HSE06 single point (18 atoms, 48 k-points, spin-polarised): 68 s on 16 vCPUs (Intel Xeon).", "HSE06 DFPT permittivity and Born charges with their ground state (18 atoms, 48 k-points, further k-points of its own for the field's response, spin-polarised): 5.5 min on 32 vCPUs (Intel Xeon).", "Together these used 3.2 vCPU-hours."]}}